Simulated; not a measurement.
{"material": "amorphous Nb₂Zr₂O₉ on GaN", "family": "amorphous insulators on GaN and silicon carbide", "design": {"channel": "GaN", "host": "Zr", "guest": "Nb", "share": 0.5, "nitrogen": 0}, "what": "one cell of amorphous Nb₂Zr₂O₉", "formula": "Nb16Zr16O72", "method": "Quenched from the melt with the learned potential PET-MAD, which also gave the vibrations, and relaxed with its cell in r²SCAN (our DFT code). The gap with vibrations is from one snapshot, so its difference from the gap at rest is noisy. A gap is at Γ. It passes over one filled level for every 20 anions, and up to as many empty ones that are spread over fewer than ten atoms. The number of empty levels that are passed over is 0 in r²SCAN, 0 in HSE06, and in dielectric-dependent PBE0 0 at rest and 1 in the snapshot. So those four gaps may not all end on the same level. With no empty level passed over in each, and the same filled ones, the gaps would be 3.39, 4.42, 5.05 and 4.84 eV. Our DFT code is version 0.2.0, and VASP is version 6.6.1, in our patched build r10. PET-MAD gives forces in two ways, as the gradient of its energy and by a quicker direct prediction, which needn't agree with it. This cell was quenched with the gradient, and the glasses in the method's own check against measurements with the direct forces. The optical permittivity is from r²SCAN in VASP.", "check_against_measurements": {"summary": "Barriers for holes were compared with 18 photoemission values from three groups, mostly of simple oxides on GaN. A change of insulator within one group's values was 0.63 eV off, against 1.03 eV for predicting no change, but among the metal oxides alone it was hardly better than predicting no change. Barriers for electrons failed the same check (1.6 eV off, no better than no change), and oxynitrides, the interface's own dipole and the other properties are unchecked.", "properties": {"barrier for holes": {"bar": "missed, with an error in a change of 0.63 eV, where 0.5 was allowed and predicting no change gives 1.03", "least_change_taken_as_resolved": "0.65 eV"}}, "failed": {"barrier for electrons": "an error in a change of 1.63 eV, against a bar of 0.50 and 1.60 for predicting no change"}}, "known_limit": "Against 12 measured cases on GaN and SiC, ten of this method's conduction edges were within about 0.8 eV, as often high as low. MgO's was about 3 eV too low, and that of an oxide of Al and Ti 1.5 eV too high. So a change in the barrier for electrons between insulators was no better than predicting none.", "caveats": ["By our own rule, a cell is partly crystallised if its cations' strongest Bragg peak is over half a perfect crystal's. Glassy ones have 0.15 to 0.4 of it, and some lie between.", "The hybrid's gaps of these glasses can miss those of real films by about 2 eV either way. Silica's is 9.9 eV against a measured 8.9 (Afanas'ev and Stesmans, 2000), and MgO's barriers on GaN are 2.3 eV for holes and 0.1 for electrons, against a measured 1.2 and 2.8 (Supardan and colleagues, 2019)."], "quench_ps": 14.1, "partly_crystallised": false, "density_g_cm3": 4.555, "optical_permittivity_zz": 4.257, "gap_ev": {"r2scan": 3.389, "hse06": 4.417, "dielectric_dependent_pbe0": 5.047, "dielectric_dependent_pbe0_with_vibrations": null}, "cations": {"Nb": {"anions_around": 5.438, "median_bond_angstrom": 1.964}, "Zr": {"anions_around": 6.312, "median_bond_angstrom": 2.131}}, "largest_force_left_ev_angstrom": 0.051, "structure_from_learned_potential": {"lattice_angstrom": [[11.491, 0.0, 0.0], [0.0, 11.491, 0.0], [0.0, 0.0, 11.491]], "sites_fractional": [["Nb", 0.647, 0.0158, 0.4692], ["Nb", 0.8434, 0.3873, 0.4536], ["O", 0.2927, 0.6436, 0.074], ["O", 0.1569, 0.8223, 0.9817], ["O", 0.9816, 0.4966, 0.7883], ["O", 0.6963, 0.3481, 0.1318], ["O", 0.2145, 0.8362, 0.345], ["Zr", 0.0357, 0.8491, 0.3086], ["O", 0.1174, 0.6221, 0.6225], ["O", 0.425, 0.7704, 0.7389], ["Nb", 0.3968, 0.4153, 0.7503], ["O", 0.3184, 0.1011, 0.1616], ["O", 0.9003, 0.717, 0.6706], ["Zr", 0.8371, 0.624, 0.8013], ["Nb", 0.4548, 0.1274, 0.648], ["Nb", 0.1016, 0.123, 0.1038], ["O", 0.5326, 0.9835, 0.6048], ["O", 0.5173, 0.733, 0.0063], ["O", 0.9793, 0.7071, 0.9034], ["O", 0.6467, 0.0055, 0.31], ["O", 0.0617, 0.0398, 0.9519], ["Nb", 0.4227, 0.7138, 0.134], ["Zr", 0.2242, 0.2382, 0.5313], ["O", 0.339, 0.3627, 0.1285], ["Zr", 0.7113, 0.8378, 0.2742], ["O", 0.6206, 0.318, 0.9291], ["O", 0.857, 0.2993, 0.9023], ["Zr", 0.0283, 0.7795, 0.585], ["O", 0.7841, 0.6591, 0.2199], ["O", 0.2839, 0.7393, 0.5453], ["O", 0.6852, 0.3485, 0.5639], ["O", 0.1592, 0.8201, 0.7272], ["O", 0.553, 0.9818, 0.9574], ["O", 0.307, 0.0924, 0.6124], ["Zr", 0.9354, 0.5921, 0.2735], ["O", 0.5432, 0.1698, 0.4902], ["Zr", 0.3009, 0.9715, 0.2943], ["Zr", 0.6711, 0.6608, 0.0727], ["O", 0.9917, 0.7027, 0.4078], ["O", 0.7847, 0.5373, 0.4755], ["O", 0.6774, 0.8557, 0.4824], ["O", 0.9527, 0.1788, 0.0882], ["Zr", 0.6428, 0.5295, 0.5901], ["Zr", 0.5801, 0.8063, 0.6549], ["O", 0.6669, 0.9001, 0.7749], ["O", 0.275, 0.3483, 0.3966], ["O", 0.4092, 0.4066, 0.9226], ["Zr", 0.788, 0.2988, 0.7149], ["O", 0.2251, 0.381, 0.8154], ["O", 0.7643, 0.5306, 0.9728], ["O", 0.901, 0.1485, 0.7428], ["O", 0.1374, 0.3691, 0.6108], ["O", 0.1887, 0.223, 0.9928], ["Nb", 0.8177, 0.393, 0.0399], ["O", 0.5723, 0.7332, 0.23], ["Nb", 0.1225, 0.4908, 0.7188], ["Zr", 0.9059, 0.1205, 0.9163], ["O", 0.2986, 0.1296, 0.3812], ["O", 0.7369, 0.3096, 0.3503], ["O", 0.5417, 0.4686, 0.7254], ["Zr", 0.1215, 0.6603, 0.0156], ["O", 0.7343, 0.0908, 0.954], ["O", 0.6459, 0.1904, 0.7361], ["Nb", 0.7112, 0.901, 0.932], ["O", 0.9217, 0.4629, 0.1374], ["O", 0.8731, 0.9357, 0.9107], ["O", 0.7719, 0.4741, 0.7231], ["O", 0.4814, 0.1819, 0.0282], ["O", 0.4908, 0.2882, 0.2688], ["Nb", 0.4067, 0.0198, 0.0347], ["Zr", 0.0424, 0.8717, 0.8658], ["Zr", 0.953, 0.0629, 0.5846], ["O", 0.7398, 0.7348, 0.9158], ["O", 0.5201, 0.6823, 0.523], ["O", 0.1483, 0.2436, 0.2166], ["O", 0.7047, 0.8537, 0.096], ["O", 0.0069, 0.9213, 0.4716], ["O", 0.7871, 0.0771, 0.5144], ["O", 0.3029, 0.0013, 0.931], ["O", 0.1166, 0.996, 0.2112], ["O", 0.3709, 0.6529, 0.2978], ["O", 0.3238, 0.5361, 0.6737], ["Nb", 0.5819, 0.3141, 0.4072], ["Nb", 0.2426, 0.3727, 0.9843], ["Nb", 0.5936, 0.163, 0.8972], ["O", 0.6795, 0.6718, 0.6939], ["O", 0.8744, 0.885, 0.2646], ["O", 0.9868, 0.9341, 0.6938], ["O", 0.5341, 0.4565, 0.4506], ["O", 0.9653, 0.4388, 0.3636], ["O", 0.0438, 0.6928, 0.1791], ["O", 0.5412, 0.5362, 0.107], ["Nb", 0.3956, 0.7401, 0.4273], ["Nb", 0.3028, 0.2605, 0.2676], ["O", 0.0831, 0.1485, 0.5184], ["O", 0.3834, 0.8834, 0.1482], ["Nb", 0.2776, 0.7074, 0.7134], ["O", 0.3909, 0.2953, 0.6343], ["Zr", 0.5209, 0.3673, 0.0792], ["O", 0.4337, 0.8955, 0.3932], ["O", 0.1294, 0.4734, 0.0221], ["O", 0.9015, 0.2981, 0.5762], ["O", 0.447, 0.1344, 0.8069], ["O", 0.2049, 0.617, 0.8373]]}, "structure_after_r2scan": {"lattice_angstrom": [[11.973, -0.009, 0.462], [-0.009, 11.342, 0.008], [0.462, 0.008, 11.018]], "sites_fractional": [["Nb", 0.6558, 0.0368, 0.4753], ["Nb", 0.8504, 0.3592, 0.4365], ["O", 0.2846, 0.6394, 0.0505], ["O", 0.1537, 0.8225, 0.9704], ["O", 0.9833, 0.5031, 0.7901], ["O", 0.65, 0.3642, 0.1782], ["O", 0.1697, 0.8528, 0.395], ["Zr", 0.0223, 0.8466, 0.2939], ["O", 0.1313, 0.6213, 0.6021], ["O", 0.4302, 0.7744, 0.737], ["Nb", 0.4029, 0.4102, 0.7408], ["O", 0.3216, 0.0884, 0.1762], ["O", 0.9205, 0.7224, 0.669], ["Zr", 0.845, 0.6341, 0.7998], ["Nb", 0.4434, 0.1347, 0.6398], ["Nb", 0.0965, 0.115, 0.1042], ["O", 0.5353, 0.9945, 0.6117], ["O", 0.5175, 0.746, 0.0107], ["O", 0.9769, 0.7134, 0.9077], ["O", 0.6621, 0.0246, 0.3098], ["O", 0.0574, 0.0412, 0.9438], ["Nb", 0.4024, 0.6928, 0.1227], ["Zr", 0.2163, 0.2284, 0.5488], ["O", 0.3192, 0.3628, 0.134], ["Zr", 0.7206, 0.8504, 0.2775], ["O", 0.6251, 0.3235, 0.9586], ["O", 0.8492, 0.3036, 0.9249], ["Zr", 0.0466, 0.791, 0.5663], ["O", 0.7747, 0.6747, 0.2192], ["O", 0.3297, 0.7213, 0.5314], ["O", 0.7218, 0.3515, 0.5682], ["O", 0.1709, 0.821, 0.7082], ["O", 0.5537, 0.9936, 0.9428], ["O", 0.2997, 0.0901, 0.6444], ["Zr", 0.9134, 0.5884, 0.2901], ["O", 0.5522, 0.1811, 0.4812], ["Zr", 0.2863, 0.9564, 0.3163], ["Zr", 0.6568, 0.6719, 0.084], ["O", 0.9783, 0.7022, 0.4085], ["O", 0.7949, 0.5259, 0.4392], ["O", 0.6733, 0.8652, 0.477], ["O", 0.9522, 0.166, 0.1069], ["Zr", 0.667, 0.5277, 0.5866], ["Zr", 0.5889, 0.805, 0.653], ["O", 0.6811, 0.9014, 0.767], ["O", 0.2547, 0.3395, 0.4042], ["O", 0.4037, 0.4076, 0.9221], ["Zr", 0.8127, 0.3062, 0.7174], ["O", 0.2322, 0.384, 0.8105], ["O", 0.7388, 0.5331, 0.9848], ["O", 0.9159, 0.1555, 0.753], ["O", 0.1268, 0.3601, 0.6241], ["O", 0.1867, 0.2201, 0.9942], ["Nb", 0.7766, 0.3939, 0.0554], ["O", 0.5673, 0.7362, 0.2631], ["Nb", 0.1237, 0.5001, 0.7154], ["Zr", 0.9019, 0.1222, 0.9312], ["O", 0.3023, 0.1202, 0.3984], ["O", 0.7561, 0.2697, 0.3411], ["O", 0.5485, 0.4529, 0.7083], ["Zr", 0.1094, 0.6606, 0.0054], ["O", 0.7309, 0.0931, 0.9716], ["O", 0.6845, 0.1969, 0.7564], ["Nb", 0.7135, 0.9098, 0.9288], ["O", 0.8769, 0.4566, 0.1483], ["O", 0.8718, 0.9398, 0.9082], ["O", 0.7839, 0.4834, 0.7257], ["O", 0.4725, 0.1815, 0.0317], ["O", 0.4657, 0.2838, 0.2642], ["Nb", 0.4076, 0.0089, 0.0411], ["Zr", 0.045, 0.8763, 0.8567], ["Zr", 0.9525, 0.0658, 0.5796], ["O", 0.7438, 0.7414, 0.9231], ["O", 0.5526, 0.6689, 0.5217], ["O", 0.1429, 0.2215, 0.2299], ["O", 0.6832, 0.8646, 0.1018], ["O", 0.9694, 0.9222, 0.4643], ["O", 0.788, 0.0822, 0.5272], ["O", 0.3155, 0.0063, 0.9319], ["O", 0.1208, 0.9784, 0.1999], ["O", 0.3644, 0.6496, 0.2944], ["O", 0.3416, 0.5386, 0.6733], ["Nb", 0.5953, 0.3075, 0.3547], ["Nb", 0.2353, 0.3744, 0.9833], ["Nb", 0.5992, 0.1672, 0.9043], ["O", 0.6917, 0.6758, 0.6915], ["O", 0.875, 0.8988, 0.2469], ["O", 0.006, 0.9397, 0.6862], ["O", 0.5707, 0.442, 0.4301], ["O", 0.9714, 0.4295, 0.3489], ["O", 0.028, 0.6913, 0.1771], ["O", 0.5126, 0.5487, 0.1153], ["Nb", 0.4533, 0.7269, 0.4015], ["Nb", 0.2902, 0.2477, 0.2726], ["O", 0.0931, 0.1298, 0.5113], ["O", 0.3644, 0.8681, 0.1544], ["Nb", 0.2921, 0.7125, 0.6968], ["O", 0.3841, 0.2979, 0.6104], ["Zr", 0.494, 0.3704, 0.086], ["O", 0.4225, 0.8886, 0.3931], ["O", 0.121, 0.4715, 0.0289], ["O", 0.9182, 0.277, 0.5584], ["O", 0.4691, 0.1845, 0.7931], ["O", 0.1967, 0.6171, 0.8265]]}, "notes_on_the_results": {"why_null": "Values of dielectric_dependent_pbe0_with_vibrations that aren't known to be sound are left out."}, "run_times": ["r²SCAN and HSE06 on the channel's crystal in our DFT code (4 atoms): 11 s on 16 vCPUs (Intel Xeon).", "melt and quench of the insulator on the channel with PET-MAD, 10 runs (281 atoms): 686 to 1,755 s each on 16 vCPUs (AMD EPYC, Intel Xeon).", "r²SCAN relaxation of the stack in our DFT code, 10 runs (371 atoms): 655 to 1,370 s each on 16 vCPUs (Intel Xeon).", "melt, quench and vibrations of the glass with PET-MAD, on its energy's gradient, 6 runs (104 atoms): 2,337 to 2,603 s each on 4 vCPUs (Intel Xeon).", "r²SCAN relaxation of the glass in our DFT code, 6 runs (104 atoms): 203 to 690 s each on 16 vCPUs (AMD EPYC, Intel Xeon).", "levels of the glass in our DFT code, once with HSE06 and twice with dielectric-dependent PBE0, 6 runs (104 atoms): 228 to 450 s each on 16 vCPUs (AMD EPYC, Intel Xeon)."]}